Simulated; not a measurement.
{"formula": "BaNd2O4", "space_group": "Pnma", "property": "vacancy", "of": {"defect": "Ba vacancy", "charge": 0}, "method": {"name": "r²SCAN supercell, relaxed in a fixed cell", "program": "our DFT code", "known_error": "In 25 pure metals the vacancy's energy was 0.3 eV from the measured one on average and up to 1.1 eV off, and five vacancies other than O's in compounds with a gap were 0.2 to 1.1 eV too low; no alloy or metallic compound was checked, and of magnetic compounds only two oxides, whose O vacancies were 0.3 and 0.9 eV too high."}, "notes": ["It is in a supercell of 84 atoms that repeats every 10.6 Å.", "The 4f electrons of Nd are held in the core, so a vacancy's electrons or holes can't change their number here. If they do in the real crystal, the vacancy takes less energy.", "In the compound the chemical potential of Ba is at most its element's, and wherever it is lower, the vacancy costs less by as much.", "Only the neutral defect was calculated, though in a crystal with a gap a charged one may cost less.", "The remaining notes are on the crystal's structure and ground state.", "Nd is calculated as trivalent, with its 4f electrons held in the core, so their moment and levels are left out. Its PAW file is pslibrary's, regenerated with an added f projector that was set by agreement with VASP.", "The gap in r²SCAN is usually too narrow, but the 4f levels that are left out, above all Pr's and Tb's, can really lie inside a wide gap, and make the real one narrower still."], "caution": "Some of these results are doubtful; see the notes after them.", "structure": {"cell": {"a": 10.631, "b": 3.617, "c": 12.523}, "sites": [["Ba", "4c", 0.2495, 0.25, 0.1473], ["Nd", "4c", 0.075, 0.25, 0.8874], ["Nd", "4c", 0.0811, 0.25, 0.389], ["O", "4c", 0.0705, 0.25, 0.5771], ["O", "4c", 0.2873, 0.25, 0.8284], ["O", "4c", 0.376, 0.25, 0.5179], ["O", "4c", 0.4869, 0.25, 0.2828]], "relaxed_in": "r²SCAN", "starting_structure": "a calculated one from the Materials Project"}, "values": {"formation_energy_with_its_atom_put_in_its_element_eV": 7.83, "the_same_with_no_atom_moved_eV": 9.49, "element_as": "bcc Ba (space group Im-3m)", "change_of_net_moment_without_4f_moments_muB": null}, "ground_state": {"method": "r²SCAN", "program": "our DFT code", "energy_above_hull_meV_per_atom": 0, "magnetic_order_without_4f_moments": "none"}, "notes_on_the_results": {"notes": ["Relaxing moves the nearest atoms: 8 O by 0.13 to 0.27 Å outwards.", "It has no moment. A state with 2.0 μB lies 0.04 eV lower in this cell. It was set aside, since it lies higher once each has its estimated correction for band filling. That estimate is rough for such a vacancy, so its moment is unsure. The crystal's gap in r²SCAN is 3.59 eV, and the vacancy leaves 2.0 holes in the valence band or near it. Electrons or holes crowd the band of so small a cell, and an estimate of that, 0.21 eV, has been taken off the energy. Even so, the vacancy's energy can lie 0.5 eV from a lone one's.", "Many real oxides, nitrides and halides trap a hole on one or two anions beside a cation's vacancy, and a functional without exact exchange tends to spread it. So such a vacancy's empty levels may lie much deeper in the gap, and nothing here shows that it is a shallow acceptor.", "A learned potential (PET-OMat) gave DFT its first guess, and found no other low minimum by pushing the atoms around this vacancy. Four further starting structures for DFT had a new bond between two of the vacancy's anions. Those gave no clearly lower form. Also relaxed: the same site from a starting structure with bonded anions, 0.11 eV higher, but 0.10 eV lower without our estimates for crowded bands (its largest move is O's 1.17 Å and its shortest new contact is O–O at 1.52 Å); the same site from a starting structure with bonded anions, 0.57 eV higher (its largest move is O's 1.77 Å and its shortest new contact is O–O at 1.49 Å); the same site from a starting structure with bonded anions, 0.72 eV higher (its largest move is O's 1.35 Å and its shortest new contact is O–O at 1.50 Å); the same site from a starting structure with bonded anions, 0.93 eV higher.", "The remaining notes are on the crystal's structure and ground state.", "Learned potentials relaxed some other structures of this formula and put them higher, and DFT didn't calculate them, so one may still be lower."]}, "run_times": {"this_property": ["The learned potential PET-OMat, relaxations of a supercell with a vacancy (83 atoms, 1 defect position): 46 s on 16 vCPUs (Intel Xeon).", "Our DFT code, r²SCAN relaxation in a fixed cell, 7 runs (4 k-points): from 33 s (84 atoms, 5 steps) to 77 s (83 atoms, spin-polarised, 5 steps) on 16 vCPUs, summing to 6.5 min.", "Our DFT code, r²SCAN single point, 14 runs: from 12 s (28 atoms, 81 k-points) to 3.7 min (83 atoms, 3×3×3 k-mesh) on 16 vCPUs (Intel Xeon), summing to 15 min.", "Our DFT code, r²SCAN single point (28 atoms, 12 k-points): 27 s on 4 vCPUs (Intel Xeon).", "Our DFT code, r²SCAN single point, 2 runs (83 atoms, 4 k-points, spin-polarised): 55 s to 2.7 min each on 16 vCPUs (Intel Xeon).", "Together these used 7.1 vCPU-hours.", "Its runs, timed or not, include those on the perfect crystal, but not any shared ones behind its element's energy."]}}